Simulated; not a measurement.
{"formula": "Ti6AuSb", "space_group": "Pm-3", "property": "orbital make-up of the electronic states", "method": {"name": "r²SCAN, with Löwdin's projections of the states", "program": "our DFT code", "known_error": "In our tests on 61 crystals, our DFT code and VASP agreed within 0.05 eV on a centre and 1 point on a share nine times in ten, but another choice of orbitals often changes a share by 10 to 60% of itself, and typically moves a centre by 0.1 eV, or by 0.3 for an early metal's d and 0.7 for a metal's p."}, "notes": ["Our DFT code projects the states on free atoms' orbitals, made orthogonal by Löwdin's method, and our own script averages over energy, so counts and shares are approximate.", "A shell's centre is the mean energy of the middle 80% of its filled states, over all its element's atoms, and its marks are the means around their 10% and 90% points. Its count includes its share of the bonds, so a formally empty shell has one too.", "Energies are from the Fermi level, and states are counted down to −12 eV, or −17 for Ti 3d, Sb 5s and Sb 5p. A shell may have gaps between its marks, so its centre is a mean and needn't be a level. Weight in a distant band can pull a mark far out, and the centre too.", "Densities of states are of both spins, and are converged to about 5%, except beside narrow peaks and in dips. Those at the Fermi level are averaged over about 0.1 eV, so beside a steep edge they take in its tail.", "The rest of the states lies in shells that aren't named, such as most elements' outer s, or in no orbital, as between the atoms. Most metals' empty p shells aren't projected on, so their neighbours' counts and shares take in part of that weight.", "These states are calculated without spin–orbit coupling, which would split Au 5d and Sb 5p."], "caution": "The crystal's structure or ground state is in some doubt; see the notes after the results.", "structure": {"cell": {"a": 5.142}, "sites": [["Ti", "6f", 0.2431, 0, 0.5], ["Au", "1a", 0, 0, 0], ["Sb", "1b", 0.5, 0.5, 0.5]], "relaxed_in": "r²SCAN", "starting_structure": "a calculated one from the Open Quantum Materials Database"}, "values": {"filled_shells": {"Ti 3d": {"electrons_per_atom": 3.0, "centre_eV": -1.29, "lower_mark_eV": -4.2, "upper_mark_eV": -0.3}, "Au 5d": {"electrons_per_atom": 9.4, "centre_eV": -5.57, "lower_mark_eV": -5.8, "upper_mark_eV": -4.9}, "Sb 5s": {"electrons_per_atom": 1.5, "centre_eV": -10.81, "lower_mark_eV": -11.1, "upper_mark_eV": -7.9}, "Sb 5p": {"electrons_per_atom": 3.8, "centre_eV": -4.21, "lower_mark_eV": -5.5, "upper_mark_eV": -2.2}}, "states_at_the_fermi_level_per_eV_per_atom": 0.71, "mean_states_per_eV_per_atom_in_ranges_from_the_fermi_level": {"−1.5 to 0 eV": 1.26, "−0.3 to 0 eV": 0.74, "0 to 0.3 eV": 0.93, "0 to 1.5 eV": 0.95}, "shares_at_the_fermi_level_percent": {"Ti 3d": 84, "Sb 5p": 2, "Au 5d": 1, "the rest": 12}, "states_at_the_fermi_level_per_eV_per_atom_of_its_element": {"Ti 3d": 0.79, "Au 5d": 0.051, "Sb 5s": 0.022, "Sb 5p": 0.13}}, "ground_state": {"method": "r²SCAN", "program": "our DFT code", "energy_above_hull_meV_per_atom": 1, "magnetic_order": "antiferromagnetic", "kind_of_order_is_decided_in_this_method": false}, "notes_on_the_results": {"notes": ["Within 1.5 eV of the Fermi level the density of states, per eV and atom and averaged over about 0.1 eV, is highest (1.69) at −0.75 eV. It stays above half of that from −1.53 to −0.23 eV, which reaches beyond those 1.5 eV. Within 1.5 eV of the Fermi level it is lowest (0.49) at +1.35 eV.", "The remaining notes are on the crystal's structure and ground state.", "The magnetic order is undecided, since the lowest states are too close to rank with confidence. Only some starts reach its moments, and DFT often gives such a metal moments that the real one lacks, so this one's may not be real."]}, "run_times": {"this_property": ["Our DFT code, r²SCAN single point with density of states (16 atoms, 6×6×6 k-mesh, 11×11×11 k-mesh for the density of states, spin-polarised): 69 s on 16 vCPUs (AMD EPYC)."]}}